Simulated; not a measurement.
{"formula": "Ca3ZnO4", "space_group": "Pmn2_1", "property": "dielectric response", "method": {"name": "r²SCAN perturbation theory, at 0 K", "program": "dft", "known_error": "In our tests against measurements, in r²SCAN, electronic permittivities of main-group and closed-shell compounds were typically 4% too high (65 crystals), and static ones under 20 were 4% off (85, mostly measured at room temperature)."}, "notes": ["The indices and the reflectance, at normal incidence, hold well below the gap and above the vibrations, and the polarisability is by Clausius and Mossotti's relation. A single permittivity is a mean over directions, and the single index and the reflectance follow from the mean electronic permittivity. The principal indices are listed lowest first, and the birefringence is their spread.", "Tensors have x along a and y in the plane of a and b, and a Born tensor is that of the atom at its site's listed position, with a row for each direction of the field. An element's sites are numbered in the structure's order.", "The listed frequencies are harmonic, at Γ and transverse, with each degenerate set given once. Stability away from Γ wasn't calculated.", "The static permittivity is for a cell that keeps its shape, so it leaves out any part from a piezoelectric strain.", "The remaining notes are on the crystal's structure and ground state.", "The gap in r²SCAN is typically 20 to 30% too narrow, by our tests."], "caution": "The crystal's structure or ground state is in some doubt; see the notes after the results.", "structure": {"cell": {"a": 7.629, "b": 6.614, "c": 4.788}, "sites": [["Ca", "2a", 0, 0.145, 0], ["Ca", "4b", 0.2483, 0.3285, 0.5002], ["Zn", "2a", 0, 0.8238, 0.4704], ["O", "2a", 0, 0.1318, 0.5076], ["O", "2a", 0, 0.819, 0.0384], ["O", "4b", 0.2354, 0.6782, 0.5083]], "relaxed_in": "r²SCAN", "starting_structure": "a calculated one from the Alexandria database"}, "values": {"static_permittivity": 9.83, "electronic_permittivity": 3.37, "ionic_permittivity": 6.47, "refractive_index": 1.83, "principal_refractive_indices": [1.824, 1.835, 1.845], "birefringence": 0.021, "reflectance_below_the_gap": 0.087, "electronic_polarisability_Å3_per_formula_unit": 12.7, "static_permittivity_tensor": [[7.59, 0, 0], [0, 7.45, 0], [0, 0, 14.5]], "electronic_permittivity_tensor": [[3.37, 0, 0], [0, 3.33, 0], [0, 0, 3.4]], "born_charges_e": [{"site": "Ca1", "mean": 2.19, "tensor": [[2.1, 0, 0], [0, 2.14, -0.05], [0, -0.07, 2.32]]}, {"site": "Ca2", "mean": 2.19, "tensor": [[2.13, -0.15, 0.05], [0.04, 2.14, -0.02], [0.06, -0.03, 2.3]]}, {"site": "Zn", "mean": 2.02, "tensor": [[2.03, 0, 0], [0, 1.88, 0.01], [0, 0.01, 2.16]]}, {"site": "O1", "mean": -2.13, "tensor": [[-1.94, 0, 0], [0, -2.2, -0.04], [0, -0.08, -2.24]]}, {"site": "O2", "mean": -2.17, "tensor": [[-2.15, 0, 0], [0, -1.98, 0], [0, 0, -2.37]]}, {"site": "O3", "mean": -2.15, "tensor": [[-2.15, 0.16, -0.04], [0.05, -2.05, 0.02], [-0.07, 0.04, -2.24]]}], "infrared_active_frequencies_cm-1": [107, 121, 136, 165, 167, 173, 198, 200, 239, 239, 250, 250, 254, 260, 273, 273, 294, 324, 325, 336, 338, 352, 359, 368, 368, 374, 378, 382, 394, 421, 465, 494, 506, 513, 521], "permittivity_that_each_adds": [0.0, 0.01, 0.0, 0.0, 0.0, 0.16, 0.04, 0.03, 0.0, 0.03, 0.01, 3.25, 0.0, 0.0, 0.03, 0.0, 0.0, 0.03, 0.04, 0.4, 0.0, 0.12, 0.11, 0.03, 1.14, 0.01, 0.66, 0.03, 0.0, 0.0, 0.0, 0.03, 0.0, 0.12, 0.18], "other_optical_frequencies_cm-1": [70, 155, 174, 201, 268, 321, 340, 385, 403, 549], "highest_polar_longitudinal_frequency_cm-1": 611}, "ground_state": {"method": "r²SCAN", "program": "dft", "energy_above_hull_meV_per_atom": 122, "magnetic_order": "none"}, "notes_on_the_results": {"notes": ["Of the 6.47 that the ions add to the mean permittivity, 3.25 comes from the vibration at 250 cm⁻¹ (kinetic energy 72% O and 28% Ca), 1.14 from that at 368 cm⁻¹ (73% O and 26% Ca) and 0.66 from that at 378 cm⁻¹ (83% O and 15% Ca). The lowest vibration that adds 0.1 or more is at 173 cm⁻¹ (72% Zn and 23% Ca), and adds 0.16. The polar vibrations' mean frequency, weighted by what each adds and taken over inverse squares, is 282 cm⁻¹.", "The lowest optical vibration's kinetic energy is 48% Ca, 26% Zn and 26% O, and the highest one's 86% O and 13% Ca.", "The remaining notes are on the crystal's structure and ground state.", "Another structure of this formula, one built by analogy with a form of Ca₃CdO₄, in space group Cmmm, lies 36 meV per atom below the crystal."]}, "run_times": {"this_property": ["r²SCAN DFPT Γ-point phonons, permittivity and Born charges with their ground state (16 atoms, 54 k-points, further k-points of its own for the field's response): 62 s on 16 vCPUs (Intel Xeon)."]}}